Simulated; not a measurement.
{"formula": "Na4Ni5(PO4)2(P2O7)2", "space_group": "P2_1/c", "property": "electric field gradients and quadrupole couplings", "method": {"name": "r²SCAN+U (U = 2.4 eV on Ni)", "program": "our DFT code", "known_error": "In our tests on 74 crystals, none a known magnet or with a U, 83 quadrupole couplings lay typically 10% from the measured ones, but small ones can be far off, and in four salts with nearly degenerate d orbitals Fe's Mössbauer splittings were mostly 1.6 to 3 times too large."}, "notes": ["The gradients are for atoms at rest. Vzz is the tensor's principal value of largest size. A coupling is the size of eQVzz/h, for the isotope's tabulated quadrupole moment Q (Stone, IAEA, INDC(NDS)-0833, 2021). A site's number counts its element's sites in the structure's order.", "The gradients are those of the magnetic state, whose order, uneven filling of the orbitals or slight distortion can give a site a gradient or an asymmetry that the structure's symmetry forbids. Where it makes a site's atoms differ, the largest is given. An NQR line leaves out the hyperfine field of that order, which would split it.", "The remaining notes are on the crystal's structure and ground state.", "In our tests on oxides of divalent Mn or Ni, the gap in r²SCAN with a U was mostly too narrow, by up to 1.8 eV.", "r²SCAN+U can choose the wrong magnetic order, or give one to a crystal that really has none."], "caution": "Some of these results are doubtful; see the notes after them.", "values": {"sites": {"Na1": {"Vzz_1e21_V_per_m2": -1.07, "asymmetry": 0.46, "Vzz_axis": "at 12° to its shortest bond (to O)", "isotope": "23Na", "quadrupole_coupling_size_MHz": 2.69, "highest_NQR_line_MHz": 1.39}, "Na2": {"Vzz_1e21_V_per_m2": -1.42, "asymmetry": 0.89, "Vzz_axis": "at 24° to its shortest bond (to O)", "isotope": "23Na", "quadrupole_coupling_size_MHz": 3.56, "highest_NQR_line_MHz": 2.0}, "Ni1": {"Vzz_1e21_V_per_m2": -2.08, "asymmetry": 0.55, "isotope": "61Ni", "quadrupole_coupling_size_MHz": 8.14, "highest_NQR_line_MHz": 4.27}, "Ni2": {"Vzz_1e21_V_per_m2": 2.03, "asymmetry": 0.3, "isotope": "61Ni", "quadrupole_coupling_size_MHz": 7.94, "highest_NQR_line_MHz": 4.03}, "Ni3": {"Vzz_1e21_V_per_m2": 0.7, "asymmetry": 0.71, "isotope": "61Ni", "quadrupole_coupling_size_MHz": 2.76, "highest_NQR_line_MHz": 1.49}, "P1": {"Vzz_1e21_V_per_m2": 1.41, "asymmetry": 0.81}, "P2": {"Vzz_1e21_V_per_m2": 4.71, "asymmetry": 0.31}, "P3": {"Vzz_1e21_V_per_m2": 6.58, "asymmetry": 0.13}, "O1": {"Vzz_1e21_V_per_m2": 8.51, "asymmetry": 0.6, "isotope": "17O", "quadrupole_coupling_size_MHz": 5.27, "highest_NQR_line_MHz": 1.49}, "O2": {"Vzz_1e21_V_per_m2": 8.54, "asymmetry": 0.56, "isotope": "17O", "quadrupole_coupling_size_MHz": 5.29, "highest_NQR_line_MHz": 1.5}, "O3": {"Vzz_1e21_V_per_m2": 9.36, "asymmetry": 0.36, "isotope": "17O", "quadrupole_coupling_size_MHz": 5.79, "highest_NQR_line_MHz": 1.7}, "O4": {"Vzz_1e21_V_per_m2": 9.43, "asymmetry": 0.5, "isotope": "17O", "quadrupole_coupling_size_MHz": 5.84, "highest_NQR_line_MHz": 1.68}, "O5": {"Vzz_1e21_V_per_m2": 8.39, "asymmetry": 0.67, "isotope": "17O", "quadrupole_coupling_size_MHz": 5.19, "highest_NQR_line_MHz": 1.45}, "O6": {"Vzz_1e21_V_per_m2": 9.33, "asymmetry": 0.21, "isotope": "17O", "quadrupole_coupling_size_MHz": 5.78, "highest_NQR_line_MHz": 1.72}, "O7": {"Vzz_1e21_V_per_m2": 8.57, "asymmetry": 0.4, "isotope": "17O", "quadrupole_coupling_size_MHz": 5.31, "highest_NQR_line_MHz": 1.55}, "O8": {"Vzz_1e21_V_per_m2": 9.5, "asymmetry": 0.18, "isotope": "17O", "quadrupole_coupling_size_MHz": 5.88, "highest_NQR_line_MHz": 1.75}, "O9": {"Vzz_1e21_V_per_m2": 12.2, "asymmetry": 0.53, "isotope": "17O", "quadrupole_coupling_size_MHz": 7.54, "highest_NQR_line_MHz": 2.16}, "O10": {"Vzz_1e21_V_per_m2": 9.76, "asymmetry": 0.46, "isotope": "17O", "quadrupole_coupling_size_MHz": 6.04, "highest_NQR_line_MHz": 1.75}, "O11": {"Vzz_1e21_V_per_m2": 9.61, "asymmetry": 0.37, "isotope": "17O", "quadrupole_coupling_size_MHz": 5.95, "highest_NQR_line_MHz": 1.74}}}, "structure": {"cell": {"a": 12.529, "b": 6.59, "c": 10.564, "beta": 103.81}, "sites": [["Na", "4e", 0.1583, 0.0905, 0.5437], ["Na", "4e", 0.3512, 0.5189, 0.8624], ["Ni", "2a", 0, 0, 0], ["Ni", "4e", 0.1331, 0.7395, 0.2821], ["Ni", "4e", 0.3325, 0.5095, 0.3036], ["P", "4e", 0.0851, 0.2359, 0.2739], ["P", "4e", 0.2557, 0.6125, 0.567], ["P", "4e", 0.4177, 0.2029, 0.0907], ["O", "4e", 0.001, 0.2133, 0.1392], ["O", "4e", 0.0062, 0.2298, 0.8662], ["O", "4e", 0.1555, 0.048, 0.3195], ["O", "4e", 0.1596, 0.0809, 0.766], ["O", "4e", 0.167, 0.0453, 0.0471], ["O", "4e", 0.2421, 0.7251, 0.1655], ["O", "4e", 0.2692, 0.7046, 0.4383], ["O", "4e", 0.3558, 0.1275, 0.6395], ["O", "4e", 0.3704, 0.509, 0.6356], ["O", "4e", 0.3908, 0.2013, 0.9421], ["O", "4e", 0.4615, 0.6995, 0.3443]], "relaxed_in": "r²SCAN+U (U = 2.4 eV on Ni)", "starting_structure": "a calculated one from the Materials Project"}, "ground_state": {"method": "r²SCAN+U", "program": "our DFT code", "energy_above_hull_meV_per_atom": 0, "magnetic_order": "ferrimagnetic", "kind_of_order_is_decided_in_this_method": false}, "notes_on_the_results": {"notes": ["The gradient at Ni1, Ni2 and Ni3 is less sure than the known error says. In our repeats of gradients over 0.3 × 10²¹ V/m² that passed our other checks, our DFT code's and VASP's sizes differed by over a quarter at 17 of 48 sites of Ni and 12 of 44 of Ir, against 4% of all others.", "Where the asymmetry is near 1, Vzz's sign and axis say little.", "The remaining notes are on the crystal's structure and ground state.", "The magnetic order is undecided, since the lowest states are too close to rank with confidence.", "The gap depends on the order: in r²SCAN+U and on the same k-points, another state, with opposed spins and no net moment, has a gap that is 0.10 eV wider."]}, "run_times": {"this_property": ["Our DFT code, r²SCAN+U single point with electric field gradients (74 atoms, 48 k-points, spin-polarised): 10 min on 16 vCPUs (Intel Xeon)."]}}